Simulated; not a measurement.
{"material": "amorphous SiO₂/largely crystalline HfO₂ with an oxide layer of 75% P and 25% La", "family": "dipole layers between amorphous silica and largely crystalline hafnia", "design": {"dopant": "La", "codopant": "P", "share": 75}, "added_cations_1e14_per_cm2": {"La": 1.81, "P": 5.44}, "method": "Learned potentials made this structure. NEP89 quenched the two films, and PET-MAD relaxed them, and then, with every mass set to 25 u, melted the middle of the stack at 5000 K, held it at 3200 K for 4.5 ps, cooled it to 1400 K in 9 ps and then to 100 K, and relaxed it. r²SCAN at 500 eV (PAW, Γ point, dipole correction) then relaxed it for up to 12 steps, towards 0.12 eV/Å. Atoms tagged 0 stayed where the potentials put them, and those tagged 2 moved as one body. The undoped stacks' and crystalline oxides' values were calculated beforehand in the DFT code, with the same PAW files. A threshold shift is the vacuum step of a blank, which is the same stack with a layer of HfO₂, less this stack's. In trials with P alone, no chain of bonds joined the silica to the hafnia in 3 of 16 cells. The shift of such a cell is that of two separate faces with the oxide between them, and not of a bonded gate stack.", "check_against_measurements": "This method missed its check: for six elements, differences between mean shifts were 0.32 V off, where 0.25 was allowed and predicting no change gives 0.44. That supports a large change's direction, and not its size. The other quantities are unchecked. No measured shift was compared for P.", "limits": "There is no silicon channel, gate metal or fixed charge, and the layer was put at the interface by hand. The potentials have no explicit long-range electrostatics. PET-MAD's energies favour large dipoles more than r²SCAN's do, so it probably exaggerates differences between layers. The slab's free faces can set its gap. The melt's height is fixed by an assumed volume for each oxide, which the added thickness mostly repeats.", "note": "This is one small glass. Its step scatters from glass to glass by 0.6 to 1.2 V, depending on the layer, so only the mean of many is a prediction. A state's shares are as the DFT code divides it among the atoms, and another division would give other shares.", "zero_of_the_shifts": "The blank only adds HfO₂ to HfO₂, which should shift nothing, yet its vacuum step lies 0.26 ± 0.05 V from that of the stack with no layer, for an unknown cause. So the zero of these shifts is unsure by about that much, and those from the blank were mostly more negative than the measured ones.", "threshold_shift_of_all_cells_V": {"mean": -0.51, "standard_error": 0.103, "cells": 127, "mean_from_the_stack_with_no_layer": -0.246}, "r2SCAN": {"vacuum_step_hafnia_less_silica_eV": -1.171, "slab_gap_eV": 3.988, "highest_filled_state_shares": {"O": 0.95, "Si": 0.01, "Hf": 0.0, "P": 0.04, "La": 0.01}, "lowest_empty_state_shares": {"O": 0.38, "Si": 0.0, "Hf": 0.6, "P": 0.0, "La": 0.02}, "threshold_shift_V": 0.255, "largest_force_left_eV_per_angstrom": 0.081, "dopants": {"La": {"effective_coordination_number": 5.27, "oxygen_bond_angstrom": 2.405, "share_of_its_oxygens_on_Si": 0.0, "share_of_its_oxygens_on_Hf": 0.73}, "P": {"effective_coordination_number": 3.88, "oxygen_bond_angstrom": 1.533, "share_of_its_oxygens_on_Si": 0.26, "share_of_its_oxygens_on_Hf": 0.48}}, "Si_O_Si_bridges": 45, "oxygens_on_one_Si": 6, "O_O_bonds": 0}, "structure_from_the_learned_potentials": {"cell_angstrom": [10.5, 10.5, 31.0], "elements": "O O O O O O O O O O Si O O Si O Si O Si Si Si O O Si O Si Si O O O O O O O O O Si Si Si Si O O O O Si Si Si Si O O O O O O Si O Si Si Si O Si Si O O O Si O O O O O O O O O Hf O O Hf O O O O Hf Hf O Hf Hf O O O O O O O Hf Hf Hf O O O Hf O O O O Hf O O O O O Hf Hf O O O O Hf O O O Hf Hf O O Hf Hf O O O Hf O Hf O O Hf Hf O Hf O Hf O O O O O O O P La O P O O O O P O P O O O O P O O O O P La", "tags": "11111101011001100110110011000111111010000000110010101101010001010100000021221212222211112112111112211221111222121222221121212211222221111121221111111111111111111111111111", "positions_angstrom": [[1.731, 4.744, 12.36], [1.086, 7.151, 11.555], [9.472, 10.336, 11.141], [1.489, 0.404, 10.213], [9.944, 4.328, 11.164], [10.177, 3.446, 13.725], [4.453, 9.65, 7.182], [9.629, 0.803, 13.59], [8.537, 1.467, 6.734], [9.046, 6.669, 11.518], [2.365, 6.141, 11.783], [7.376, 3.233, 5.421], [0.946, 4.693, 7.423], [4.058, 2.3, 12.742], [5.737, 10.394, 10.884], [6.876, 3.673, 9.344], [5.668, 2.308, 6.946], [5.842, 10.224, 12.494], [1.869, 1.95, 10.594], [7.638, 4.477, 6.462], [7.512, 4.745, 10.365], [6.943, 2.126, 9.89], [7.037, 1.801, 6.206], [3.736, 7.984, 9.242], [9.936, 2.055, 14.524], [10.48, 10.326, 9.903], [4.227, 7.091, 6.835], [0.634, 2.072, 7.014], [2.06, 8.692, 7.316], [9.67, 8.704, 13.005], [7.242, 4.151, 13.578], [3.32, 5.833, 10.469], [7.416, 10.2, 12.875], [0.848, 2.305, 11.786], [0.189, 6.591, 13.888], [10.15, 5.696, 7.446], [10.227, 7.301, 12.458], [1.544, 3.213, 7.752], [5.978, 0.838, 9.593], [6.539, 0.26, 5.829], [0.088, 8.867, 9.148], [5.784, 6.479, 8.811], [7.687, 3.846, 7.96], [4.573, 2.698, 8.072], [4.918, 7.256, 12.762], [4.582, 6.774, 9.91], [0.469, 8.68, 7.566], [9.09, 5.178, 6.321], [5.435, 7.116, 11.23], [5.279, 3.87, 8.986], [2.775, 2.25, 13.772], [10.352, 9.984, 6.79], [3.353, 2.164, 11.276], [9.016, 10.139, 12.666], [9.738, 0.863, 8.921], [0.417, 3.764, 12.303], [5.798, 6.813, 7.204], [8.997, 5.416, 10.462], [4.536, 1.378, 9.028], [9.944, 0.983, 7.32], [3.575, 8.362, 7.652], [5.217, 8.83, 13.103], [6.461, 5.6, 6.375], [0.925, 7.889, 20.219], [6.073, 9.755, 7.046], [5.046, 1.043, 13.066], [9.519, 5.755, 8.94], [6.605, 8.215, 6.894], [3.15, 3.108, 7.411], [6.627, 10.364, 8.461], [1.504, 2.949, 9.34], [10.481, 7.232, 7.049], [4.671, 1.309, 23.762], [3.382, 5.605, 17.455], [1.169, 8.03, 25.151], [1.166, 9.284, 23.568], [0.1, 2.612, 20.739], [6.418, 5.446, 24.051], [2.833, 2.932, 21.409], [1.171, 6.559, 23.764], [6.417, 4.071, 25.521], [8.165, 9.286, 23.568], [9.918, 5.447, 24.051], [4.671, 2.779, 25.153], [8.742, 2.027, 15.671], [1.065, 4.191, 21.385], [10.024, 1.021, 19.836], [9.866, 5.346, 21.909], [8.168, 6.562, 23.761], [0.169, 8.423, 15.741], [4.342, 4.868, 19.691], [1.172, 4.033, 23.571], [3.043, 8.017, 21.427], [10.002, 10.272, 21.737], [4.674, 3.988, 21.404], [1.485, 9.379, 21.506], [2.958, 6.381, 19.977], [2.92, 1.631, 25.579], [2.918, 4.072, 25.53], [9.918, 7.076, 18.41], [8.007, 6.03, 21.293], [9.914, 1.632, 25.578], [2.921, 6.882, 25.579], [5.278, 2.25, 20.409], [7.096, 6.998, 17.112], [5.851, 8.186, 18.057], [1.423, 5.165, 19.748], [6.418, 9.322, 25.527], [8.169, 1.314, 23.753], [4.669, 6.561, 23.76], [2.967, 0.1, 22.007], [9.916, 0.196, 24.052], [3.305, 1.344, 20.365], [6.417, 6.88, 25.578], [9.919, 6.882, 25.577], [4.675, 9.285, 23.566], [4.666, 4.034, 23.57], [2.918, 0.196, 24.051], [6.928, 9.211, 19.486], [1.552, 0.243, 19.858], [1.168, 1.309, 23.768], [4.964, 8.757, 21.41], [4.67, 8.03, 25.151], [6.75, 7.767, 21.666], [2.919, 9.323, 25.52], [8.169, 2.78, 25.147], [6.21, 0.653, 19.244], [7.931, 5.506, 19.455], [8.169, 4.038, 23.565], [6.423, 1.629, 25.576], [8.168, 8.031, 25.152], [9.917, 4.074, 25.523], [6.421, 0.194, 24.051], [2.989, 5.38, 21.878], [2.776, 3.097, 16.126], [8.56, 5.84, 17.581], [7.998, 9.508, 21.355], [6.341, 5.093, 21.914], [1.169, 2.782, 25.156], [4.494, 10.185, 19.992], [2.92, 5.444, 24.056], [9.914, 9.324, 25.524], [9.058, 7.798, 20.672], [5.434, 10.07, 17.58], [2.984, 0.604, 15.604], [4.106, 7.866, 16.582], [9.538, 1.879, 18.026], [7.04, 1.811, 17.624], [5.866, 4.517, 13.928], [3.019, 10.04, 17.582], [5.612, 6.091, 13.669], [0.366, 7.012, 15.408], [3.595, 1.66, 18.402], [4.736, 7.544, 19.563], [5.391, 4.25, 15.354], [4.801, 3.746, 12.94], [8.393, 2.391, 17.152], [10.061, 5.933, 16.135], [2.39, 1.948, 15.25], [6.286, 10.361, 21.928], [0.834, 1.769, 15.322], [3.325, 6.93, 12.835], [9.846, 9.495, 19.061], [2.916, 6.931, 16.923], [8.238, 3.899, 17.168], [1.974, 6.686, 15.677], [8.049, 0.832, 20.206], [2.21, 7.644, 18.089], [10.076, 8.068, 19.506], [4.599, 3.648, 17.47]]}, "structure_after_r2SCAN": {"cell_angstrom": [10.5, 10.5, 31.0], "elements": "O O O O O O O O O O Si O O Si O Si O Si Si Si O O Si O Si Si O O O O O O O O O Si Si Si Si O O O O Si Si Si Si O O O O O O Si O Si Si Si O Si Si O O O Si O O O O O O O O O Hf O O Hf O O O O Hf Hf O Hf Hf O O O O O O O Hf Hf Hf O O O Hf O O O O Hf O O O O O Hf Hf O O O O Hf O O O Hf Hf O O Hf Hf O O O Hf O Hf O O Hf Hf O Hf O Hf O O O O O O O P La O P O O O O P O P O O O O P O O O O P La", "tags": "11111101011001100110110011000111111010000000110010101101010001010100000021221212222211112112111112211221111222121222221121212211222221111121221111111111111111111111111111", "positions_angstrom": [[1.723, 4.744, 12.303], [1.095, 7.158, 11.476], [9.449, 10.299, 11.112], [1.488, 0.392, 10.202], [9.937, 4.295, 11.121], [10.172, 3.436, 13.682], [4.453, 9.65, 7.182], [9.673, 0.774, 13.525], [8.537, 1.467, 6.734], [9.058, 6.652, 11.503], [2.361, 6.138, 11.733], [7.376, 3.233, 5.421], [0.946, 4.693, 7.423], [4.066, 2.304, 12.701], [5.748, 10.391, 10.882], [6.876, 3.673, 9.344], [5.668, 2.308, 6.946], [5.843, 10.221, 12.491], [1.872, 1.938, 10.579], [7.638, 4.477, 6.462], [7.504, 4.752, 10.357], [6.943, 2.125, 9.885], [7.037, 1.801, 6.206], [3.736, 7.984, 9.242], [9.96, 2.03, 14.454], [10.478, 10.32, 9.895], [4.227, 7.091, 6.835], [0.634, 2.072, 7.014], [2.06, 8.692, 7.316], [9.677, 8.679, 12.986], [7.256, 4.192, 13.447], [3.327, 5.817, 10.436], [7.419, 10.185, 12.877], [0.852, 2.294, 11.766], [0.277, 6.576, 13.804], [10.15, 5.696, 7.446], [10.253, 7.297, 12.408], [1.544, 3.213, 7.752], [5.978, 0.838, 9.593], [6.539, 0.26, 5.829], [0.088, 8.867, 9.148], [5.784, 6.479, 8.811], [7.687, 3.846, 7.96], [4.573, 2.698, 8.072], [4.905, 7.255, 12.749], [4.583, 6.77, 9.902], [0.469, 8.68, 7.566], [9.09, 5.178, 6.321], [5.431, 7.116, 11.223], [5.279, 3.87, 8.986], [2.772, 2.287, 13.712], [10.352, 9.984, 6.79], [3.361, 2.151, 11.241], [9.016, 10.11, 12.642], [9.738, 0.863, 8.921], [0.416, 3.757, 12.264], [5.798, 6.813, 7.204], [8.993, 5.403, 10.451], [4.536, 1.378, 9.028], [9.944, 0.983, 7.32], [3.575, 8.362, 7.652], [5.206, 8.83, 13.094], [6.461, 5.6, 6.375], [1.039, 7.771, 20.1], [6.073, 9.755, 7.046], [5.048, 1.047, 13.053], [9.519, 5.755, 8.94], [6.605, 8.215, 6.894], [3.15, 3.108, 7.411], [6.627, 10.364, 8.461], [1.504, 2.949, 9.34], [10.481, 7.232, 7.049], [4.805, 1.201, 23.609], [3.513, 5.593, 17.382], [1.303, 7.922, 24.999], [1.3, 9.176, 23.416], [0.273, 2.508, 20.588], [6.552, 5.338, 23.899], [2.972, 2.845, 21.287], [1.305, 6.45, 23.611], [6.551, 3.963, 25.369], [8.299, 9.178, 23.416], [10.052, 5.339, 23.899], [4.804, 2.67, 25.001], [8.757, 1.95, 15.582], [1.209, 4.109, 21.232], [10.163, 0.925, 19.704], [10.008, 5.243, 21.759], [8.302, 6.453, 23.609], [0.288, 8.356, 15.691], [4.495, 4.785, 19.553], [1.306, 3.925, 23.419], [3.188, 7.929, 21.259], [10.141, 10.179, 21.6], [4.802, 3.892, 21.26], [1.619, 9.266, 21.362], [3.098, 6.292, 19.807], [3.054, 1.523, 25.426], [3.052, 3.964, 25.377], [10.042, 6.98, 18.29], [8.134, 5.923, 21.162], [10.048, 1.524, 25.426], [3.054, 6.774, 25.427], [5.383, 2.166, 20.235], [7.232, 6.942, 16.961], [5.986, 8.133, 17.898], [1.579, 5.059, 19.583], [6.552, 9.214, 25.374], [8.303, 1.206, 23.6], [4.803, 6.453, 23.607], [3.086, 0.002, 21.859], [10.05, 0.088, 23.9], [3.395, 1.256, 20.229], [6.551, 6.772, 25.426], [10.052, 6.774, 25.425], [4.808, 9.177, 23.414], [4.8, 3.926, 23.418], [3.052, 0.088, 23.899], [7.04, 9.109, 19.363], [1.67, 0.116, 19.706], [1.302, 1.201, 23.616], [5.102, 8.664, 21.241], [4.804, 7.922, 24.999], [6.869, 7.661, 21.526], [3.053, 9.215, 25.368], [8.302, 2.672, 24.995], [6.352, 0.568, 19.155], [8.064, 5.427, 19.322], [8.302, 3.93, 23.413], [6.557, 1.521, 25.424], [8.302, 7.923, 25.0], [10.051, 3.966, 25.37], [6.555, 0.086, 23.898], [3.123, 5.298, 21.721], [2.769, 3.137, 16.056], [8.676, 5.778, 17.451], [8.138, 9.406, 21.213], [6.472, 4.979, 21.767], [1.302, 2.674, 25.003], [4.606, 10.12, 19.84], [3.053, 5.336, 23.904], [10.047, 9.215, 25.371], [9.181, 7.684, 20.554], [5.573, 10.027, 17.458], [3.026, 0.646, 15.527], [4.221, 7.812, 16.43], [9.626, 1.792, 17.91], [7.119, 1.782, 17.56], [5.886, 4.512, 13.852], [3.146, 9.979, 17.444], [5.583, 6.088, 13.666], [0.479, 6.948, 15.327], [3.583, 1.617, 18.272], [4.87, 7.472, 19.385], [5.464, 4.179, 15.28], [4.81, 3.749, 12.876], [8.472, 2.33, 17.067], [10.185, 5.847, 16.019], [2.401, 1.979, 15.19], [6.412, 10.27, 21.758], [0.853, 1.764, 15.262], [3.312, 6.929, 12.792], [9.939, 9.388, 18.952], [3.031, 6.891, 16.8], [8.358, 3.838, 17.071], [2.085, 6.604, 15.57], [8.196, 0.731, 20.088], [2.316, 7.621, 17.946], [10.195, 7.963, 19.39], [4.655, 3.546, 17.387]]}, "run_times": ["melt and quench of 2 cells with the learned potential PET-MAD, 64 runs (170 atoms): 2,454 to 5,757 s each on 4 vCPUs (AMD EPYC, Intel Xeon).", "r²SCAN relaxation, 128 runs (170 atoms): 108 to 1,222 s each on 16 vCPUs (AMD EPYC, Intel Xeon).", "HSE06 single point, 4 runs (170 atoms): 408 to 921 s each on 16 vCPUs (AMD EPYC, Intel Xeon)."]}